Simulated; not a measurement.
{"series": "Crystals in Pm-3m with 1 Nb and 3 X in the primitive cell (further candidates)", "what_changes": "the element X, and at times its site or the structure's type", "about": "These values are gathered from the members' own records, and the series may have further members that aren't given here. A pair of members is compared in the methods that have both. The methods disagree on it if two put it in opposite orders, each by more than any stated margin, and it's otherwise too close to tell if one is within that margin. Signs are counted likewise. A percentage is null where the mean size is within the margin. Agreement between methods doesn't show that they're right.", "quantities": [{"quantity": "the mean ρλ at 295 K, in 1e-16 Ω m²", "methods_and_checks": ["Plane-wave PAW DFT, on perfect crystals, each at its functional's own 0 K lattice."], "members": [{"member": "NbZn3 (space group Pm-3m)", "r²SCAN": 15.0, "PBEsol": 14.7, "RPBE": 15.4, "r²SCAN with spin–orbit coupling": 15.0, "LAK": 15.1, "TASK": 15.0, "HSE06": 14.9}, {"member": "NbRu3 (space group Pm-3m)", "note": "In HSE06 the program warned of a possible lower state, with a gap or unpaired spins, though true metals can get that warning too. A search of the primitive cell found one 23 meV an atom lower, with moments of up to 0.68 µB. All other HSE06 values here are of the higher state. In HSE06 the lower one's mean ρλ is 6.43e-16 Ω m², or 1.31 times the higher one's. Hybrids tend to overstate metals' magnetism, and no finer mesh was tried, so the real crystal may have no such state.", "r²SCAN": 4.87, "PBEsol": 4.78, "RPBE": 4.96, "r²SCAN with spin–orbit coupling": 4.92, "LAK": 4.92, "TASK": 4.83, "HSE06": 4.91}, {"member": "NbRh3 (space group Pm-3m)", "note": "In HSE06 the program warned of a possible lower state, with a gap or unpaired spins, though true metals can get that warning too. A search of the primitive cell found none.", "r²SCAN": 9.44, "PBEsol": 9.19, "RPBE": 9.44, "r²SCAN with spin–orbit coupling": 9.53, "LAK": 9.54, "TASK": 9.01, "HSE06": 10.7}], "agreement": {"margin": 0.05, "all methods": {"on_each_member's_sign": {"agree": 3, "disagree": 0}, "on_each_pair's_order": {"agree": 3, "disagree": 0}}, "PBEsol against r²SCAN": {"on_each_member's_sign": {"agree": 3, "disagree": 0}, "on_each_pair's_order": {"agree": 3, "disagree": 0}, "mean_difference": -0.213, "mean_absolute_difference_as_percent_of_the_mean_size": 2.2, "mean_absolute_difference_in_changes_between_members_as_percent_of_their_mean_size": 2.1}, "RPBE against r²SCAN": {"on_each_member's_sign": {"agree": 3, "disagree": 0}, "on_each_pair's_order": {"agree": 3, "disagree": 0}, "mean_difference": 0.163, "mean_absolute_difference_as_percent_of_the_mean_size": 1.7, "mean_absolute_difference_in_changes_between_members_as_percent_of_their_mean_size": 3.9}, "r²SCAN with spin–orbit coupling against r²SCAN": {"on_each_member's_sign": {"agree": 3, "disagree": 0}, "on_each_pair's_order": {"agree": 3, "disagree": 0}, "mean_difference": 0.0467, "mean_absolute_difference_as_percent_of_the_mean_size": 0.5, "mean_absolute_difference_in_changes_between_members_as_percent_of_their_mean_size": 0.9}, "LAK against r²SCAN": {"on_each_member's_sign": {"agree": 3, "disagree": 0}, "on_each_pair's_order": {"agree": 3, "disagree": 0}, "mean_difference": 0.0833, "mean_absolute_difference_as_percent_of_the_mean_size": 0.9, "mean_absolute_difference_in_changes_between_members_as_percent_of_their_mean_size": 0.5}, "TASK against r²SCAN": {"on_each_member's_sign": {"agree": 3, "disagree": 0}, "on_each_pair's_order": {"agree": 3, "disagree": 0}, "mean_difference": -0.157, "mean_absolute_difference_as_percent_of_the_mean_size": 1.6, "mean_absolute_difference_in_changes_between_members_as_percent_of_their_mean_size": 4.2}, "HSE06 against r²SCAN": {"on_each_member's_sign": {"agree": 3, "disagree": 0}, "on_each_pair's_order": {"agree": 3, "disagree": 0}, "mean_difference": 0.4, "mean_absolute_difference_as_percent_of_the_mean_size": 4.8, "mean_absolute_difference_in_changes_between_members_as_percent_of_their_mean_size": 13.4}}}, {"quantity": "the bulk's mean phonon-limited resistivity at 295 K, in µΩ cm", "methods_and_checks": ["Plane-wave PAW DFT, on perfect crystals, each at its functional's own 0 K lattice. The linearised Boltzmann equation was solved with harmonic phonons and their couplings from density-functional perturbation theory. It leaves out thermal expansion, anharmonicity, defects, and scattering by other electrons or by spins. A mean resistivity is that of the mean conductivity. A mean free path is the Fermi surface's ρλ over the resistivity, unless it's weighted by the current. This method missed its lab check. At room temperature the main method differed from the measured phonon-limited resistivities of 10 compounds by a factor of 1.6 on average (7 too low). Studies of one compound can differ by 70%. It differed from 16 less certain values, most of which include defects' resistance, by a factor of 1.9 on average (15 too low)."], "members": [{"member": "NbZn3 (space group Pm-3m)", "r²SCAN": 11.5, "PBEsol": 10.6, "RPBE": 12.4, "r²SCAN with spin–orbit coupling": 11.6}, {"member": "NbRu3 (space group Pm-3m)", "r²SCAN": 12.8, "PBEsol": 11.9, "RPBE": 13.9, "r²SCAN with spin–orbit coupling": 13.2}, {"member": "NbRh3 (space group Pm-3m)", "r²SCAN": 8.46, "PBEsol": 8.01, "RPBE": 9.6, "r²SCAN with spin–orbit coupling": 8.59}], "agreement": {"margin": 0.05, "all methods": {"on_each_member's_sign": {"agree": 3, "disagree": 0}, "on_each_pair's_order": {"agree": 3, "disagree": 0}}, "PBEsol against r²SCAN": {"on_each_member's_sign": {"agree": 3, "disagree": 0}, "on_each_pair's_order": {"agree": 3, "disagree": 0}, "mean_difference": -0.75, "mean_absolute_difference_as_percent_of_the_mean_size": 6.9, "mean_absolute_difference_in_changes_between_members_as_percent_of_their_mean_size": 10.4}, "RPBE against r²SCAN": {"on_each_member's_sign": {"agree": 3, "disagree": 0}, "on_each_pair's_order": {"agree": 3, "disagree": 0}, "mean_difference": 1.05, "mean_absolute_difference_as_percent_of_the_mean_size": 9.6, "mean_absolute_difference_in_changes_between_members_as_percent_of_their_mean_size": 5.5}, "r²SCAN with spin–orbit coupling against r²SCAN": {"on_each_member's_sign": {"agree": 3, "disagree": 0}, "on_each_pair's_order": {"agree": 3, "disagree": 0}, "mean_difference": 0.21, "mean_absolute_difference_as_percent_of_the_mean_size": 1.9, "mean_absolute_difference_in_changes_between_members_as_percent_of_their_mean_size": 6.9}}}, {"quantity": "the mean resistivity of a 10 nm square line with diffuse walls at 295 K, in µΩ cm", "methods_and_checks": ["Plane-wave PAW DFT, on perfect crystals, each at its functional's own 0 K lattice. Each film or square line is a flawless single crystal at 295 K, with the bulk's bands, and with walls that are assumed to scatter every electron diffusely. Grain boundaries, liners, surface states and confinement are left out, so the narrowest widths only show that model's limit. It's solved in the relaxation-time approximation, in which each state takes the transport time of the nearest patch of the Fermi surface in the bulk's full Boltzmann solution for scattering by phonons. A mean is over 192 evenly spread orientations, as for long grains in series. This model passed its lab check on elemental metals' films. With diffuse faces the main method differed from 16 measured rises in resistivity of thin single-crystal films, of 6 elemental metals and nearly all from one laboratory, by 39% on average (12 too low), where our limit for passing is 50%, and gave about half of the one magnet's. It differed from 12 less certain values by a factor of 1.5 on average. An earlier study of this model missed a stricter limit on more films. Lines are unchecked. No compound has a firm check."], "members": [{"member": "NbZn3 (space group Pm-3m)", "r²SCAN": 26.1, "PBEsol": 24.8, "RPBE": 27.3, "r²SCAN with spin–orbit coupling": 26.2}, {"member": "NbRu3 (space group Pm-3m)", "r²SCAN": 17.9, "PBEsol": 17.0, "RPBE": 19.1, "r²SCAN with spin–orbit coupling": 18.4}, {"member": "NbRh3 (space group Pm-3m)", "r²SCAN": 18.1, "PBEsol": 17.3, "RPBE": 19.2, "r²SCAN with spin–orbit coupling": 18.3}], "agreement": {"margin": 0.2, "all methods": {"on_each_member's_sign": {"agree": 3, "disagree": 0}, "on_each_pair's_order": {"agree": 2, "disagree": 0, "too_close_to_tell": 1}}, "PBEsol against r²SCAN": {"on_each_member's_sign": {"agree": 3, "disagree": 0}, "on_each_pair's_order": {"agree": 2, "disagree": 0, "too_close_to_tell": 1}, "mean_difference": -1.0, "mean_absolute_difference_as_percent_of_the_mean_size": 4.8, "mean_absolute_difference_in_changes_between_members_as_percent_of_their_mean_size": 6.1}, "RPBE against r²SCAN": {"on_each_member's_sign": {"agree": 3, "disagree": 0}, "on_each_pair's_order": {"agree": 2, "disagree": 0, "too_close_to_tell": 1}, "mean_difference": 1.17, "mean_absolute_difference_as_percent_of_the_mean_size": 5.6, "mean_absolute_difference_in_changes_between_members_as_percent_of_their_mean_size": 1.2}, "r²SCAN with spin–orbit coupling against r²SCAN": {"on_each_member's_sign": {"agree": 3, "disagree": 0}, "on_each_pair's_order": {"agree": 2, "disagree": 0, "too_close_to_tell": 1}, "mean_difference": 0.267, "mean_absolute_difference_as_percent_of_the_mean_size": 1.3, "mean_absolute_difference_in_changes_between_members_as_percent_of_their_mean_size": 4.9}}}]}